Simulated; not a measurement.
{"formula": "Ba2Te2Se5", "space_group": "Imma", "property": "relaxed structure and formation energy", "method": {"name": "r²SCAN+rVV10", "program": "dft"}, "notes": ["DFT took every step of the relaxation. No distortion of lower symmetry was looked for, except any that an order of spins or orbitals brings, so the crystal may be unstable against one.", "The values with spin–orbit coupling rest on a further run, with no atom moved. All the others leave it out.", "The hull is built from a list of measured and predicted phases of these elements, in the same method. Most of those were relaxed by a learned potential and then loosely by DFT, which in a few left the potential's cell as it was.", "The states at the Fermi level are averaged over about 0.1 eV.", "A label such as Te1 counts that element's sites, in the structure's order.", "The formation energy is relative to bcc Ba, trigonal Te and trigonal Se.", "Our list of phases has no other structure of this formula, so none was compared."], "caution": "Some of these results are doubtful; see the notes after them.", "values": {"formation_energy_eV_per_atom": -0.997, "energy_above_hull_meV_per_atom": 130, "cohesive_energy_eV_per_atom": 3.55, "band_gap_eV": 0.0, "states_at_fermi_level_per_eV_per_atom": 0.22, "unenhanced_sommerfeld_coefficient_mJ_per_K2_per_mol_of_atoms": 0.52, "density_g_per_cm3": 4.87, "volume_Å3_per_atom": 35.01, "magnetic_order": "none", "formation_energy_with_spin_orbit_eV_per_atom": -0.995, "band_gap_with_spin_orbit_eV": 0.0, "states_at_fermi_level_with_spin_orbit_per_eV_per_atom": 0.22, "dimensions_of_bonding": 3, "is_polar": false, "nearest_neighbours_Å": {"Te–Se": 2.47, "Ba–Se": 3.36}, "neighbours": {"Ba": "8 Se at 3.36 to 3.70 Å", "Te1": "6 Se (4 at 2.68 and 2 at 2.82 Å) [TeSe₆ octahedron, angles 86 to 94°]", "Te2": "3 Se (1 at 2.47 and 2 at 2.78 Å)", "Se1": "1 Te at 2.47 Å and 2 Ba at 3.36 Å", "Se2": "2 Te at 2.68 Å (168° apart) and 4 Ba (2 at 3.48 and 2 at 3.49 Å)", "Se3": "2 Te at 2.78 and 2.82 Å (176° apart) and 3 Ba (1 at 3.37 and 2 at 3.70 Å)"}, "lowest_mixture_of_other_formulas": [{"formula": "BaTeSe3", "space_group": "Pnma", "share_of_atoms": 0.833, "formation_energy_eV_per_atom": -1.033, "structure_is_by_analogy": true}, {"formula": "BaSe", "space_group": "Fm-3m", "share_of_atoms": 0.111, "formation_energy_eV_per_atom": -2.395, "structure_is_from": "the Materials Project"}, {"formula": "Te", "share_of_atoms": 0.056}], "energy_above_that_mixture_meV_per_atom": 130}, "structure": {"cell": {"a": 7.298, "b": 22.176, "c": 7.787}, "sites": [["Ba", "8h", 0, 0.0995, 0.4623], ["Te", "4a", 0, 0, 0], ["Te", "4e", 0, 0.25, 0.0997], ["Se", "4e", 0, 0.25, 0.4166], ["Se", "8g", 0.25, 0.5123, 0.25], ["Se", "8h", 0, 0.1266, 0.0362]], "relaxed_in": "r²SCAN+rVV10", "before_relaxation": {"source": "a calculated one from the Alexandria database", "space_group": "Ima2", "cell": {"a": 21.748, "b": 7.689, "c": 7.778}, "sites": [["Ba", "8c", 0.1016, 0.0203, 0], ["Te", "4a", 0, 0, 0.4796], ["Te", "4b", 0.25, 0.5639, 0.9906], ["Se", "4b", 0.25, 0.6102, 0.4541], ["Se", "8c", 0.0084, 0.743, 0.2352], ["Se", "8c", 0.1307, 0.045, 0.4318]]}}, "notes_on_the_results": {"notes": ["The crystal's relaxation began in space group Ima2 with 18 atoms in the primitive cell, and ended within 0.03 Å of the higher symmetry of space group Imma.", "Through its 8 Se, Ba shares faces with 3 Ba and 3 Te, edges with 2 Te, and corners with 9 Ba and 2 Te. Through its 6 Se, Te1 shares faces with 6 Ba, edges with 2 Ba, and corners with 6 Te (Te–Se–Te 168 to 176°). Through its 3 Se, Te2 shares edges with 2 Ba, and corners with 4 Ba and 2 Te (Te–Se–Te 176°).", "Started from a learned potential's guess instead, DFT relaxes the crystal into another form, which isn't clearly lower.", "No moments survive from a start with parallel spins.", "Its electrons could fill whole bands, but these overlap the next by at least 1.28 eV."], "on_the_method": {"known_error": "On compounds with a large volume per atom in our tests, it missed measured formation enthalpies by 0.06 eV per atom and volumes by 1.7% on average. Its competing phases and elements may have used any of our builds. Put on one zero, their energies agreed within 0.13 meV per atom in nine of ten, but about one magnetic run in fifty ended in another state."}}, "run_times": {"relaxation_and_ground_state": ["The learned potential PET-MAD, first guess at the structure, which DFT may not use (18 atoms): 16 s on 4 vCPUs (AMD EPYC).", "r²SCAN+rVV10 single point, 7 runs (18 atoms): from 11 s (64 k-points, light settings) to 31 s (147 k-points) on 16 vCPUs, summing to 2.1 min.", "r²SCAN+rVV10 relaxation, 6 runs (18 atoms): from 13 s (24 k-points, 4 steps) to 50 s (64 k-points, 7 steps) on 16 vCPUs (AMD EPYC), summing to 3.7 min.", "r²SCAN+rVV10 single point with band energies (18 atoms, 72 k-points, bands at 93 k-points): 38 s on 16 vCPUs (AMD EPYC).", "r²SCAN+rVV10 single point with density of states (18 atoms, 32 k-points, 256-point k-mesh for the density of states): 24 s on 16 vCPUs (AMD EPYC).", "r²SCAN+rVV10+SOC single point with density of states (18 atoms, 32 k-points, 256-point k-mesh for the density of states): 55 s on 16 vCPUs (AMD EPYC).", "Together these used 2.1 vCPU-hours."]}}